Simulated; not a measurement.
{"formula": "BaSeS2", "space_group": "C2/c", "property": "spin–orbit splittings at the band edges", "method": {"name": "r²SCAN with spin–orbit coupling", "program": "dft", "known_error": "In our tests on 11 semiconductors with no atom heavier than tellurium, r²SCAN's split-off energies were typically 5% under the measured ones (in Carrier and Wei, arXiv:cond-mat/0403409), while its gaps are usually too narrow, and its spin splittings have had only one test against measurement (Sakano et al., arXiv:1205.3005)."}, "notes": ["The bands, and so the gap, were made self-consistent with spin–orbit coupling, with no atom moved.", "The crystal has an inversion, which with time reversal keeps every level twofold, so no band's spins are split.", "Coordinates of k are in the reciprocal axes of the conventional cell."], "caution": "The crystal's structure or ground state is in some doubt; see the notes after the results.", "values": {"r²SCAN_gap_without_the_coupling_eV": 0.92, "r²SCAN_gap_with_the_coupling_eV": 0.92, "valence_top_at": "Γ", "conduction_bottom_at": "zone-boundary point k = (0, 1, 0)", "valence_spin_splitting_meV": 0, "valence_spin_splitting_coefficient_α_eV_Å": 0, "conduction_spin_splitting_meV": 0, "conduction_spin_splitting_coefficient_α_eV_Å": 0}, "structure": {"cell": {"a": 6.628, "b": 9.557, "c": 7.097, "beta": 80.9}, "sites": [["Ba", "4e", 0, 0.1974, 0.25], ["Se", "4e", 0, 0.7988, 0.25], ["S", "8f", 0.2366, 0.0676, 0.5749]], "relaxed_in": "r²SCAN+rVV10", "starting_structure": "a calculated one from the Alexandria database"}, "ground_state": {"method": "r²SCAN+rVV10", "program": "dft", "energy_above_hull_meV_per_atom": 90, "magnetic_order": "none"}, "notes_on_the_results": {"notes": ["Without the coupling, neither edge is a threefold level that lies clear of the other bands, so no split-off energy is given.", "The remaining notes are on the crystal's structure and ground state.", "The crystal's relaxation moved far from the starting structure.", "The crystal lies 90 meV per atom above another structure of this formula, one from OQMD in space group P-42_1m.", "At its size, the gap in r²SCAN+rVV10 is typically 20 to 40% too narrow, by our tests, and can be under half the real one."]}, "run_times": {"this_property": ["r²SCAN single point, 2 runs (8 atoms): 8 s (48 k-points) and 17 s (192 k-points) on 4 vCPUs (AMD EPYC).", "r²SCAN single point with band energies (8 atoms, 120 k-points, bands at 150 k-points): 8 s on 16 vCPUs (AMD EPYC).", "r²SCAN single point with band energies, 2 runs (8 atoms, 120 k-points): 12 s (bands at 15 k-points) and 13 s (bands at 10 k-points) on 4 vCPUs (AMD EPYC).", "r²SCAN+SOC single point with band energies (8 atoms, 63 k-points, with a search for the band edges over many further k-points): 13 s on 16 vCPUs (AMD EPYC).", "Together these used 8.9 vCPU-minutes."]}}